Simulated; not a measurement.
{"material": "amorphous SiO₂/largely crystalline HfO₂ with an oxide layer of 75% Ge and 25% Gd", "family": "dipole layers between amorphous silica and largely crystalline hafnia", "design": {"dopant": "Gd", "codopant": "Ge", "share": 75}, "added_cations_1e14_per_cm2": {"Gd": 1.81, "Ge": 5.44}, "method": "Learned potentials made this structure. NEP89 quenched the two films, and PET-MAD relaxed them, and then, with every mass set to 25 u, melted the middle of the stack at 5000 K, held it at 3200 K for 4.5 ps, cooled it to 1400 K in 9 ps and then to 100 K, and relaxed it. r²SCAN in VASP at 420 eV (PAW, Γ point, dipole correction) then relaxed it for up to 12 steps, towards 0.12 eV/Å. Atoms tagged 0 stayed where the potentials put them, and those tagged 2 moved as one body. A threshold shift is the vacuum step of a blank, which is the same stack with a layer of HfO₂, less this stack's. The learned potential is poor for open 4f shells, so it melted Y in place of Gd, and only the DFT relaxation tells the two apart. There Gd is trivalent, with its 4f electrons held in the core, so their levels are left out of the gap. Our DFT code has no PAW file of Eu, Gd or Yb with 4f in the core, so VASP calculated these cells. The undoped ones are our DFT code's.", "check_against_measurements": "This method missed its check: for six elements, differences between mean shifts were 0.32 V off, where 0.25 was allowed and predicting no change gives 0.44. That supports a large change's direction, and not its size. The other quantities are unchecked. Measured with Gd alone, in other stacks: about −0.35 V from a cap of unknown dose, though +0.11 V without the gate's silicon overlayer (Caraveo-Frescas et al., Applied Physics Letters, 2012). No measured shift was compared for Ge.", "limits": "There is no silicon channel, gate metal or fixed charge, and the layer was put at the interface by hand. The potentials have no explicit long-range electrostatics. PET-MAD's energies favour large dipoles more than r²SCAN's do, so it probably exaggerates differences between layers. The slab's free faces can set its gap. The melt's height is fixed by an assumed volume for each oxide, which the added thickness mostly repeats.", "note": "This is one small glass. Its step scatters from glass to glass by 0.6 to 1.2 V, depending on the layer, so only the mean of many is a prediction. A state's shares are of its weight inside VASP's PAW spheres, and another division would give other shares.", "zero_of_the_shifts": "The blank only adds HfO₂ to HfO₂, which should shift nothing, yet its vacuum step lies 0.26 ± 0.05 V from that of the stack with no layer, for an unknown cause. So the zero of these shifts is unsure by about that much, and those from the blank were mostly more negative than the measured ones. This layer's mean shift is negative from the blank and positive from the stack with no layer, so the calculation doesn't show which way it moves a threshold.", "threshold_shift_of_all_cells_V": {"mean": -0.176, "standard_error": 0.08, "cells": 125, "mean_from_the_stack_with_no_layer": 0.092}, "r2SCAN": {"vacuum_step_hafnia_less_silica_eV": -1.574, "slab_gap_eV": 4.007, "highest_filled_state_shares": {"Si": 0.0, "O": 0.95, "Hf": 0.04, "Ge": 0.01, "Gd": 0.0}, "lowest_empty_state_shares": {"Si": 0.01, "O": 0.38, "Hf": 0.27, "Ge": 0.29, "Gd": 0.05}, "threshold_shift_V": -0.731, "largest_force_left_eV_per_angstrom": 0.119, "dopants": {"Gd": {"effective_coordination_number": 5.27, "oxygen_bond_angstrom": 2.3, "share_of_its_oxygens_on_Si": 0.31, "share_of_its_oxygens_on_Hf": 0.54}, "Ge": {"effective_coordination_number": 4.19, "oxygen_bond_angstrom": 1.791, "share_of_its_oxygens_on_Si": 0.32, "share_of_its_oxygens_on_Hf": 0.59}}, "Si_O_Si_bridges": 41, "oxygens_on_one_Si": 14, "O_O_bonds": 0}, "structure_from_the_learned_potentials": {"cell_angstrom": [10.5, 10.5, 29.0], "elements": "Si O Si Si Si O O Si O O Si O O O O O Si O Si O O O O Si O Si Si O O O O Si O O O Si Si Si O O O Si Si Si Si O Si O O O O O O Si O O Si O O O O O O O O O Si O O Si O O Hf Hf O O O O Hf O Hf O O O O O O O Hf O O O O Hf Hf O O O Hf Hf O O Hf Hf O O O Hf O O O O O O O Hf Hf O Hf O O O O O O O O Hf O Hf O Hf Hf O O Hf O Hf O Hf O Hf Hf O Ge Ge O O O O O O Ge Ge O O O O O O O Gd Gd Ge Ge O O", "tags": "00010100000110000111010101100011010000111011011010101100001101001110101121222121112211121121222212212221221122112221221111221112121121122122111111111111111111111111111", "positions_angstrom": [[4.517, 4.554, 6.147], [3.075, 4.313, 6.841], [4.161, 9.939, 6.165], [6.571, 9.245, 12.104], [8.043, 7.101, 6.23], [4.332, 0.821, 10.156], [4.951, 3.144, 5.491], [3.866, 0.668, 8.645], [1.1, 3.578, 8.508], [8.564, 9.489, 8.596], [5.426, 1.963, 6.508], [5.765, 7.799, 14.913], [0.101, 5.756, 11.831], [9.339, 2.092, 8.236], [1.422, 2.11, 6.4], [8.844, 5.83, 5.634], [1.598, 0.598, 6.981], [2.005, 9.866, 13.937], [4.714, 0.932, 11.732], [7.391, 10.032, 10.918], [9.036, 8.365, 6.292], [2.757, 5.837, 11.928], [6.899, 2.22, 7.074], [10.218, 1.953, 16.517], [2.257, 0.732, 8.459], [6.477, 6.16, 11.177], [8.714, 9.54, 10.164], [7.51, 6.721, 7.728], [4.508, 1.939, 7.862], [8.569, 0.456, 6.339], [6.886, 9.733, 16.278], [7.051, 8.751, 14.981], [5.689, 4.797, 7.254], [1.299, 8.029, 11.294], [2.621, 10.382, 5.945], [6.006, 6.187, 8.027], [9.541, 4.578, 6.349], [8.461, 1.982, 6.854], [10.189, 9.201, 13.086], [5.901, 6.046, 9.656], [10.14, 10.266, 10.64], [9.264, 9.726, 7.129], [1.388, 6.658, 12.176], [10.451, 8.91, 11.51], [1.624, 3.633, 6.954], [2.076, 1.948, 14.65], [0.815, 8.839, 14.176], [5.227, 0.574, 5.693], [6.462, 7.675, 11.69], [0.638, 4.596, 6.09], [9.898, 5.48, 15.582], [5.017, 7.252, 7.306], [0.33, 0.497, 16.537], [2.89, 0.7, 14.009], [9.304, 4.631, 7.983], [4.519, 5.859, 5.156], [5.155, 7.275, 5.679], [0.322, 10.137, 7.173], [8.333, 7.787, 15.238], [3.31, 1.158, 12.525], [6.736, 7.377, 5.295], [3.678, 6.445, 14.48], [4.384, 8.617, 5.258], [4.37, 9.854, 7.804], [5.115, 9.894, 12.113], [9.714, 3.693, 10.45], [9.359, 4.74, 11.656], [8.979, 3.137, 5.832], [4.158, 0.275, 14.944], [10.008, 3.449, 8.868], [5.798, 2.029, 12.193], [9.171, 8.105, 10.848], [3.693, 2.89, 22.323], [0.448, 3.706, 18.678], [8.936, 1.479, 21.838], [3.695, 1.517, 23.798], [1.946, 4.008, 22.021], [3.943, 2.814, 20.127], [0.194, 2.893, 22.319], [7.49, 2.681, 20.141], [5.412, 1.3, 19.72], [0.671, 3.333, 16.591], [5.442, 1.479, 21.837], [3.691, 6.777, 23.769], [3.092, 4.855, 16.379], [10.466, 5.316, 19.813], [7.105, 0.21, 19.521], [1.948, 9.264, 22.009], [5.446, 6.887, 19.594], [9.416, 2.225, 17.964], [7.194, 4.338, 23.842], [0.067, 7.848, 20.184], [3.69, 4.335, 23.844], [0.196, 8.148, 22.29], [5.442, 5.486, 23.407], [8.942, 4.005, 22.027], [8.994, 7.571, 17.935], [3.699, 9.574, 23.828], [8.946, 0.223, 23.415], [0.311, 9.27, 17.722], [5.441, 4.005, 22.032], [0.196, 4.338, 23.836], [7.196, 8.144, 22.294], [3.741, 3.747, 18.222], [0.193, 6.777, 23.761], [5.439, 6.732, 21.815], [6.965, 5.413, 19.975], [8.889, 6.546, 19.7], [5.451, 9.262, 22.012], [1.946, 6.737, 21.811], [6.608, 5.193, 15.512], [4.107, 3.838, 13.892], [7.191, 1.52, 23.799], [0.198, 9.575, 23.828], [0.195, 1.519, 23.789], [7.312, 9.038, 18.138], [3.698, 8.145, 22.291], [7.191, 6.778, 23.77], [5.0, 6.454, 16.143], [3.554, 7.458, 20.117], [2.181, 4.852, 18.923], [4.814, 0.477, 17.626], [8.938, 6.734, 21.812], [7.2, 9.574, 23.833], [7.288, 7.937, 20.094], [2.052, 2.382, 18.452], [0.327, 0.009, 19.643], [1.945, 5.486, 23.4], [6.557, 7.085, 17.492], [7.191, 2.891, 22.324], [0.102, 2.539, 20.237], [8.149, 6.201, 16.378], [8.943, 5.485, 23.402], [4.733, 5.541, 18.264], [9.006, 10.082, 18.155], [5.448, 0.223, 23.416], [1.949, 1.481, 21.836], [9.046, 1.046, 19.636], [8.946, 9.262, 22.01], [1.949, 0.223, 23.414], [1.251, 7.342, 17.866], [2.078, 0.947, 19.789], [1.692, 6.661, 19.686], [8.48, 4.781, 18.087], [7.147, 3.975, 18.973], [3.98, 5.447, 13.116], [9.137, 4.052, 13.15], [7.256, 9.491, 13.543], [9.419, 2.467, 15.15], [3.917, 2.639, 16.41], [1.42, 4.45, 14.311], [3.872, 0.153, 20.078], [5.049, 1.283, 16.052], [10.227, 3.991, 14.683], [3.688, 7.964, 16.762], [1.264, 7.278, 13.708], [5.55, 5.3, 12.276], [2.292, 9.888, 18.215], [0.548, 8.539, 15.723], [6.4, 2.024, 15.344], [7.922, 5.425, 11.32], [1.632, 6.493, 15.845], [6.507, 3.342, 13.731], [2.801, 3.491, 15.163], [3.905, 9.334, 17.838], [5.807, 3.027, 18.295], [5.281, 8.803, 18.787]]}, "structure_after_r2SCAN": {"cell_angstrom": [10.5, 10.5, 29.0], "elements": "Si O Si Si Si O O Si O O Si O O O O O Si O Si O O O O Si O Si Si O O O O Si O O O Si Si Si O O O Si Si Si Si O Si O O O O O O Si O O Si O O O O O O O O O Si O O Si O O Hf Hf O O O O Hf O Hf O O O O O O O Hf O O O O Hf Hf O O O Hf Hf O O Hf Hf O O O Hf O O O O O O O Hf Hf O Hf O O O O O O O O Hf O Hf O Hf Hf O O Hf O Hf O Hf O Hf Hf O Ge Ge O O O O O O Ge Ge O O O O O O O Gd Gd Ge Ge O O", "tags": "00010100000110000111010101100011010000111011011010101100001101001110101121222121112211121121222212212221221122112221221111221112121121122122111111111111111111111111111", "positions_angstrom": [[4.517, 4.554, 6.147], [3.075, 4.313, 6.841], [4.161, 9.939, 6.165], [6.57, 8.978, 12.081], [8.043, 7.101, 6.23], [4.339, 0.757, 10.147], [4.951, 3.144, 5.491], [3.866, 0.668, 8.645], [1.1, 3.578, 8.508], [8.564, 9.489, 8.596], [5.426, 1.963, 6.508], [5.737, 7.318, 14.814], [0.06, 5.521, 11.831], [9.339, 2.092, 8.236], [1.422, 2.11, 6.4], [8.844, 5.83, 5.634], [1.598, 0.598, 6.981], [1.959, 9.457, 13.888], [4.699, 0.65, 11.715], [7.447, 9.806, 10.973], [9.036, 8.365, 6.292], [2.746, 5.477, 11.812], [6.899, 2.22, 7.074], [10.116, 1.434, 16.365], [2.257, 0.732, 8.459], [6.479, 5.919, 11.154], [8.75, 9.375, 10.155], [7.51, 6.721, 7.728], [4.508, 1.939, 7.862], [8.569, 0.456, 6.339], [6.867, 9.206, 16.247], [7.017, 8.28, 14.909], [5.689, 4.797, 7.254], [1.32, 7.72, 11.218], [2.621, 10.382, 5.945], [6.006, 6.187, 8.027], [9.541, 4.578, 6.349], [8.461, 1.982, 6.854], [10.141, 8.733, 13.036], [5.904, 5.946, 9.633], [10.186, 10.02, 10.704], [9.264, 9.726, 7.129], [1.413, 6.339, 12.09], [10.459, 8.578, 11.446], [1.624, 3.633, 6.954], [2.091, 1.478, 14.664], [0.785, 8.414, 14.124], [5.227, 0.574, 5.693], [6.513, 7.41, 11.709], [0.638, 4.596, 6.09], [9.913, 5.034, 15.489], [5.017, 7.252, 7.306], [0.242, -0.016, 16.383], [2.889, 0.251, 13.969], [9.304, 4.631, 7.983], [4.519, 5.859, 5.156], [5.155, 7.275, 5.679], [0.322, 10.137, 7.173], [8.286, 7.287, 15.113], [3.282, 0.782, 12.502], [6.736, 7.377, 5.295], [3.669, 5.943, 14.411], [4.384, 8.617, 5.258], [4.37, 9.854, 7.804], [5.102, 9.59, 11.972], [9.718, 3.511, 10.445], [9.331, 4.499, 11.671], [8.979, 3.137, 5.832], [4.203, -0.199, 14.824], [10.008, 3.449, 8.868], [5.815, 1.674, 12.233], [9.191, 7.863, 10.67], [3.721, 2.283, 22.156], [0.463, 3.162, 18.514], [8.964, 0.872, 21.67], [3.723, 0.911, 23.63], [1.974, 3.401, 21.854], [3.868, 2.166, 19.969], [0.222, 2.286, 22.151], [7.525, 2.112, 20.002], [5.433, 0.721, 19.569], [0.534, 2.851, 16.438], [5.469, 0.872, 21.67], [3.719, 6.171, 23.601], [3.083, 4.316, 16.282], [10.489, 4.757, 19.64], [7.128, -0.346, 19.42], [1.976, 8.658, 21.842], [5.471, 6.318, 19.44], [9.374, 1.672, 17.847], [7.221, 3.731, 23.674], [0.082, 7.266, 20.045], [3.718, 3.729, 23.676], [0.224, 7.541, 22.122], [5.469, 4.879, 23.24], [8.97, 3.398, 21.859], [8.987, 7.001, 17.811], [3.727, 8.967, 23.66], [8.974, -0.384, 23.248], [0.339, 8.773, 17.618], [5.469, 3.399, 21.864], [0.223, 3.731, 23.669], [7.224, 7.538, 22.126], [3.751, 3.198, 18.056], [0.22, 6.171, 23.594], [5.467, 6.126, 21.648], [6.99, 4.847, 19.832], [8.912, 5.972, 19.559], [5.478, 8.656, 21.845], [1.973, 6.131, 21.644], [6.607, 4.714, 15.42], [4.132, 3.408, 13.724], [7.218, 0.913, 23.631], [0.225, 8.968, 23.66], [0.223, 0.912, 23.621], [7.333, 8.486, 18.069], [3.725, 7.538, 22.124], [7.218, 6.171, 23.602], [5.0, 5.97, 16.041], [3.578, 6.895, 19.961], [2.189, 4.309, 18.755], [4.832, -0.025, 17.531], [8.965, 6.127, 21.644], [7.228, 8.968, 23.665], [7.322, 7.352, 19.96], [2.057, 1.862, 18.202], [0.377, -0.51, 19.502], [1.973, 4.879, 23.232], [6.554, 6.555, 17.39], [7.218, 2.285, 22.157], [0.17, 1.975, 20.07], [8.162, 5.716, 16.273], [8.971, 4.879, 23.235], [4.753, 4.972, 18.142], [9.029, 9.506, 18.089], [5.476, -0.383, 23.249], [1.977, 0.874, 21.668], [9.077, 0.484, 19.509], [8.974, 8.656, 21.843], [1.977, -0.383, 23.246], [1.278, 6.87, 17.771], [2.113, 0.47, 19.601], [1.715, 6.097, 19.538], [8.487, 4.226, 17.923], [7.174, 3.407, 18.833], [3.979, 5.031, 12.982], [9.133, 3.721, 13.111], [7.184, 9.163, 13.558], [9.35, 1.99, 14.984], [4.05, 2.18, 16.238], [1.437, 3.962, 14.191], [3.871, -0.445, 19.856], [5.13, 0.763, 15.95], [10.259, 3.516, 14.63], [3.74, 7.451, 16.729], [1.339, 6.903, 13.634], [5.539, 5.005, 12.168], [2.287, 9.439, 18.011], [0.51, 8.054, 15.651], [6.526, 1.489, 15.315], [7.909, 5.168, 11.297], [1.634, 6.006, 15.745], [6.688, 2.912, 13.758], [2.876, 3.03, 14.999], [3.923, 8.835, 17.82], [5.792, 2.465, 18.226], [5.33, 8.264, 18.717]]}, "run_times": ["melt and quench of 2 cells with the learned potential PET-MAD, 64 runs (167 atoms): 2,115 to 6,260 s each on 4 vCPUs (AMD EPYC, Intel Xeon).", "r²SCAN relaxation in VASP, 127 runs (167 atoms): 898 to 16,058 s each on 16 vCPUs (AMD EPYC, Intel Xeon).", "HSE06 single point in VASP, 4 runs (167 atoms): 1,691 to 2,529 s each on 16 vCPUs (AMD EPYC).", "r²SCAN relaxation in VASP, with no result as it passed its time limit: 24,004 s on 16 vCPUs (AMD EPYC)."]}